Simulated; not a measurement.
{"subject": "A step of wet etching: the Ge–H bond of GeF₃–H, attacked in water by H₂O₂, as an oxidant, with 3 further water molecules", "context": "The molecule can be a dissolved product of etching. The etchant is met in peroxide baths. Clusters and etchants are crossed systematically, so this needn't be a workable etch, and one step's rate isn't a film's etch rate.", "cluster_smiles": "[F][Ge:1]([F])([F])[H:2]", "etchant_smiles": "[OH:3][OH:4]", "numbered_atoms": "1 is the centre, 2 leaves it, and 3 or an atom like it attacks, and parts from 4. Protons on N, O, S and halogens are free to move, so the names are of the starting forms.", "total_charge": 0, "method": {"search": "A learned potential (OrbMol-v2), with a correction for the solvent that we fitted to DFT, searched at random for the complexes, intermediates and saddles, with protons passing directly or by way of the other molecules. It kept only paths on which the named etchant breaks the named bond, though a water may bind the centre too, and which leave the cluster's other bonds whole. So an attack by another of the molecules, on another bond or on a capping group may be faster. Most of that search ran on a quicker network that we taught to copy the potential, which then refined the lowest. All structures are closed shells, so no path by way of radicals, or of the solid's own electrons and holes, was searched.", "structures_and_vibrations": "B3LYP-D4 in PySCF, in a C-PCM continuum of water with SMD's radii (but at least 2 Å for metals), then converged the lowest candidates, followed each saddle downhill to both its ends by relaxations in short steps, and gave the vibrations, by differences of its forces. Its basis is def2-SVP on H to F, and def2-TZVP on heavier atoms without the main groups' f functions, with diffuse functions on N, chalcogens and halogens. Every structure, vibration and energy here is from DFT or beyond. ", "energies": "Final energies are single points by PySCF, in the def2-TZVPD basis with density fitting, in SMD's continuum of water at 25 °C, with SMD18's radii for Br and I and at least 2 Å for each metal. Elements past Kr have def2's scalar-relativistic core potentials, and there is no other relativity, no spin–orbit coupling and no counterpoise correction. The second continuum is C-PCM, with 1.2 times the van der Waals radii (1.32 Å for H, and at least 2.4 Å for metals) and no surface tensions. The values in a vacuum are on the same structures. There most ions with two or more negative charges don't bind their last electrons, which only the basis holds in. CCSD(T) is a composite estimate of its basis limit in a vacuum, with ωB97M-V's solvation energy added: Hartree–Fock in quadruple zeta, MP2's correlation extrapolated from triple and quadruple zeta (both by PySCF), and Psi4's DLPNO-CCSD(T) less its local MP2 in triple zeta, with its normal cut-offs, but for a tight one on pairs and looser ones on triples. The bases are jun-cc-pV(n+d)Z for H, B to F and Al to Cl, cc-pwCVnZ for the d block, and aug-cc-pwCVnZ less its highest diffuse shell for the heavier p block, with core potentials from Cu on. The d block's outer cores and the heavier p block's d shells are correlated, and other cores are frozen. On 14 small reactions of ours, the local approximation was 0.014 eV (0.6% of their mean size) from canonical CCSD(T) on average, and at most 0.04 eV (3%), and bound every complex a little too weakly.", "charges_and_bond_orders": "Charges, Wiberg's bond orders (both in intrinsic atomic orbitals) and frontier levels are ωB97M-V's in SMD. Atoms are numbered by their lines in that point's own structure, and angles are in degrees.", "free_energies": "A free energy adds to each method's energy the zero-point and thermal terms of a rigid rotor and harmonic oscillator, with Grimme's free-rotor entropy for soft modes, at 1 mol/L. Each state is the lowest arrangement that was found for it, with no symmetry number or entropy of conformers, so values are for one bond. Changes of conformer and of hydrogen bonds, the moves of protons away from an intermediate's centre or within the reactants' and products' complexes, and a metal's uptake of water are all taken to be fast.", "barriers_and_rates": "The barrier is the largest rise in free energy along the path, from the separate reactants, their complex, or any intermediate that is reached before that rise's top. B3LYP-D4, with estimated thermal terms, judges which minima off the path are so reached. But where such a minimum seemed deep enough to raise the barrier, and its way in lay within about 30 kJ/mol of that top, ωB97M-V at 25 °C settles it for all methods. Every method's barrier is along the path that is lowest by ωB97M-V, which needn't be its own lowest. Rates are Eyring's, with no tunnelling or recrossing. The continuum is that of pure water at 25 °C at every temperature, which is a rough stand-in for a hot or concentrated bath, and its own entropy is counted in the energy. Bringing molecules together costs a gas's entropy here, so a barrier from the separate reactants probably grows too fast with temperature, by roughly 15 kJ/mol in 100 K, and these rates give no reliable activation energy."}, "known_errors": "These calculations missed their check against measurements, in every method. On 31 measured rates of molecules in water, ωB97M-V's barriers are 13 kJ/mol (17%) off on average, which is over a hundredfold in rate. It orders 49 of 53 clearly different pairs of molecules' rates rightly, but its differences are about as far off as the measured ones are large. Against 19 etch rates of Si, Ge and their compounds, each taken as one site's barrier, it's 27 kJ/mol (30%) off, and orders only 16 of 21 clear pairs rightly, so it doesn't predict selectivities. Its 22 activation energies are 30 kJ/mol (51%) too low on average. No molecule tested an oxidation, fluoride's attack on Si, or any bond of Si or Ge but Si–O, and nothing tested HfO₂, ZrO₂, a low-k film or any III–V compound but AlN. For bonds of Ge, ωB97M-V rightly makes SiGe slower than Si in TMAH, but with a barrier 40 kJ/mol (46%) too high. That of Ge in H₂O₂ is 57 (83%) too high, which wrongly makes it slower than Si there, though it really etches far faster. In our oxidations by peroxides, ωB97M-V is on average 14 kJ/mol (about 12% of the barrier) above CCSD(T) at 100 highest saddles whose O–O is over 1.7 Å, by up to 49, but on average level with it at 292 shorter ones. So a barrier with a long O–O is probably too high, and its choice between two mechanisms with unlike O–O lengths is unreliable. The products' complex is the lowest oxidised form that was found, which may lie further steps beyond the last saddle. In our own tests, three new searches in place of the one, with an earlier and less thorough way of following them up, moved 102 barriers by 4 kJ/mol (6%) on average, 13 of them by over 10, and by at most 26. Converging and vibrating the structures again in a triple-zeta basis on every atom moved 21 smaller cases' barriers by 1.2 kJ/mol (1.4%) on average, and by at most 4. The forces leave out the grid's response. Adding it, on a finer grid, moved 34 structures' free energies by 0.3 kJ/mol on average (0.4% of a typical barrier), and by at most 3.", "separate_reactants": {"about": "The zero of every level is the cluster alone at 1 mol/L, and the etchant together with its waters at 1 mol/L, each in the continuum.", "cluster": {"centre": "Ge2", "centre's_charge": 1.72, "centre's_neighbours": [{"atoms": "Ge2–H5", "group": "H, which leaves", "length_ang": 1.51, "bond_order": 0.9, "charge": -0.04}, {"atoms": "Ge2–F1", "group": "F", "length_ang": 1.747, "bond_order": 0.66, "charge": -0.56, "hydrogen_bonds_accepted": 0, "angle_from_the_leaving_atom": 115}, {"atoms": "Ge2–F3", "group": "F", "length_ang": 1.747, "bond_order": 0.66, "charge": -0.56, "hydrogen_bonds_accepted": 0, "angle_from_the_leaving_atom": 116}, {"atoms": "Ge2–F4", "group": "F", "length_ang": 1.747, "bond_order": 0.66, "charge": -0.56, "hydrogen_bonds_accepted": 0, "angle_from_the_leaving_atom": 115}], "highest_filled_eV": -13.341, "lowest_empty_eV": 0.896}, "etchant_with_its_waters": {"molecules": "H₂O₂ + 3 H₂O", "highest_filled_eV": -10.452}}, "mechanism": "oxidation in several steps", "lowest_path_found": [{"point": "the reactants' complex", "molecules": "GeHF₃ + H₂O₂ + 3 H₂O", "free_energy_at_25_C_kJ_per_mol": {"ωB97M-V": 36.6, "PBE0-D3(BJ)": 32.9, "r²SCAN-D4": 32.3, "LC-ωPBE-D3(BJ)": 38.5, "CCSD(T)": 38.9, "ωB97M-V in C-PCM": 41.8}, "energy_without_thermal_terms_by_ωB97M-V_kJ_per_mol": -12.5, "centre": "Ge2", "centre's_charge": 1.67, "centre's_neighbours": [{"atoms": "Ge2–H5", "group": "H, which leaves", "length_ang": 1.525, "bond_order": 0.87, "charge": -0.01}, {"atoms": "Ge2–F1", "group": "F", "length_ang": 1.752, "bond_order": 0.66, "charge": -0.56, "hydrogen_bonds_accepted": 0, "angle_from_the_leaving_atom": 117}, {"atoms": "Ge2–F3", "group": "F", "length_ang": 1.751, "bond_order": 0.66, "charge": -0.56, "hydrogen_bonds_accepted": 0, "angle_from_the_leaving_atom": 118}, {"atoms": "Ge2–F4", "group": "F", "length_ang": 1.762, "bond_order": 0.64, "charge": -0.56, "hydrogen_bonds_accepted": 1, "angle_from_the_leaving_atom": 115}]}, {"point": "saddle 1", "what": "Between the two ends of its descents, Ge2–O7 forms and Ge2–O8 forms.", "unstable_mode_per_cm": "95i", "that_mode_mostly_changes": ["Ge2–O8"], "free_energy_at_25_C_kJ_per_mol": {"ωB97M-V": 48.7, "PBE0-D3(BJ)": 52.5, "r²SCAN-D4": 45.4, "LC-ωPBE-D3(BJ)": 54.4, "CCSD(T)": 55.5, "ωB97M-V in C-PCM": 43.8}, "energy_without_thermal_terms_by_ωB97M-V_kJ_per_mol": 3.4, "centre": "Ge2", "centre's_charge": 1.67, "centre's_neighbours": [{"atoms": "Ge2–H5", "group": "H, which leaves", "length_ang": 1.518, "bond_order": 0.89, "charge": -0.07}, {"atoms": "Ge2–F1", "group": "F", "length_ang": 1.752, "bond_order": 0.65, "charge": -0.56, "hydrogen_bonds_accepted": 0, "angle_from_the_leaving_atom": 107}, {"atoms": "Ge2–F3", "group": "F", "length_ang": 1.764, "bond_order": 0.62, "charge": -0.55, "hydrogen_bonds_accepted": 1, "angle_from_the_leaving_atom": 106}, {"atoms": "Ge2–F4", "group": "F", "length_ang": 1.751, "bond_order": 0.66, "charge": -0.56, "hydrogen_bonds_accepted": 0, "angle_from_the_leaving_atom": 107}, {"atoms": "Ge2–O8", "group": "OH₂", "length_ang": 2.59, "bond_order": 0.15, "charge": -0.72, "hydrogen_bonds_accepted": 1, "angle_from_the_leaving_atom": 178}], "other_imaginary_modes_counted_as_real_per_cm": ["17i"]}, {"point": "intermediate 1", "what": "an adduct", "molecules": "GeH₅O₃F₃ + 2 H₂O", "free_energy_at_25_C_kJ_per_mol": {"ωB97M-V": 9.8, "PBE0-D3(BJ)": 16.3, "r²SCAN-D4": 0.8, "LC-ωPBE-D3(BJ)": 15.6, "CCSD(T)": 31.1, "ωB97M-V in C-PCM": 7.5}, "energy_without_thermal_terms_by_ωB97M-V_kJ_per_mol": -49.4, "centre": "Ge2", "centre's_charge": 1.57, "centre's_neighbours": [{"atoms": "Ge2–H5", "group": "H, which leaves", "length_ang": 1.524, "bond_order": 0.84, "charge": -0.14}, {"atoms": "Ge2–F1", "group": "F", "length_ang": 1.803, "bond_order": 0.55, "charge": -0.61, "hydrogen_bonds_accepted": 0, "angle_from_the_leaving_atom": 162}, {"atoms": "Ge2–F3", "group": "F", "length_ang": 1.811, "bond_order": 0.55, "charge": -0.62, "hydrogen_bonds_accepted": 0, "angle_from_the_leaving_atom": 102}, {"atoms": "Ge2–F4", "group": "F", "length_ang": 1.822, "bond_order": 0.54, "charge": -0.63, "hydrogen_bonds_accepted": 0, "angle_from_the_leaving_atom": 99}, {"atoms": "Ge2–O7", "group": "OH(O)", "length_ang": 2.177, "bond_order": 0.29, "charge": -0.36, "hydrogen_bonds_accepted": 0, "angle_from_the_leaving_atom": 86}, {"atoms": "Ge2–O9", "group": "OH₂", "length_ang": 2.119, "bond_order": 0.34, "charge": -0.69, "hydrogen_bonds_accepted": 0, "angle_from_the_leaving_atom": 86}]}, {"point": "saddle 2", "what": "Between the two ends of its descents, H18 moves from O7 to O10.", "unstable_mode_per_cm": "411i", "that_mode_mostly_changes": ["O10–H18", "O7–H18"], "free_energy_at_25_C_kJ_per_mol": {"ωB97M-V": 33.7, "PBE0-D3(BJ)": 36.7, "r²SCAN-D4": 14.6, "LC-ωPBE-D3(BJ)": 38.7, "CCSD(T)": 59.3, "ωB97M-V in C-PCM": 34.2}, "energy_without_thermal_terms_by_ωB97M-V_kJ_per_mol": -24.4, "note": "By ωB97M-V, with the thermal terms, it lies under a neighbouring minimum, and so is no barrier from that side.", "centre": "Ge2", "centre's_charge": 1.55, "centre's_neighbours": [{"atoms": "Ge2–H5", "group": "H, which leaves", "length_ang": 1.527, "bond_order": 0.85, "charge": -0.14}, {"atoms": "Ge2–F1", "group": "F", "length_ang": 1.859, "bond_order": 0.49, "charge": -0.61, "hydrogen_bonds_accepted": 1, "angle_from_the_leaving_atom": 96}, {"atoms": "Ge2–F3", "group": "F", "length_ang": 1.812, "bond_order": 0.55, "charge": -0.62, "hydrogen_bonds_accepted": 0, "angle_from_the_leaving_atom": 101}, {"atoms": "Ge2–F4", "group": "F", "length_ang": 1.851, "bond_order": 0.48, "charge": -0.6, "hydrogen_bonds_accepted": 1, "angle_from_the_leaving_atom": 97}, {"atoms": "Ge2–O7", "group": "OH(O)", "length_ang": 1.992, "bond_order": 0.45, "charge": -0.4, "hydrogen_bonds_accepted": 0, "angle_from_the_leaving_atom": 169}, {"atoms": "Ge2–O9", "group": "OH₂", "length_ang": 2.165, "bond_order": 0.31, "charge": -0.68, "hydrogen_bonds_accepted": 0, "angle_from_the_leaving_atom": 86}], "other_changing_bonds": [{"atoms": "O7–H18", "length_ang": 1.194, "bond_order": 0.43}, {"atoms": "O10–H18", "length_ang": 1.22, "bond_order": 0.41}]}, {"point": "intermediate 2", "what": "an adduct", "molecules": "GeH₄O₃F₃⁻ + H₃O⁺ + H₂O", "free_energy_at_25_C_kJ_per_mol": {"ωB97M-V": 36.1, "PBE0-D3(BJ)": 39.7, "r²SCAN-D4": 16.8, "LC-ωPBE-D3(BJ)": 41.8, "CCSD(T)": 61.5, "ωB97M-V in C-PCM": 34.3}, "energy_without_thermal_terms_by_ωB97M-V_kJ_per_mol": -24.8, "centre": "Ge2", "centre's_charge": 1.53, "centre's_neighbours": [{"atoms": "Ge2–H5", "group": "H, which leaves", "length_ang": 1.528, "bond_order": 0.85, "charge": -0.14}, {"atoms": "Ge2–F1", "group": "F", "length_ang": 1.841, "bond_order": 0.5, "charge": -0.64, "hydrogen_bonds_accepted": 0, "angle_from_the_leaving_atom": 97}, {"atoms": "Ge2–F3", "group": "F", "length_ang": 1.871, "bond_order": 0.47, "charge": -0.62, "hydrogen_bonds_accepted": 1, "angle_from_the_leaving_atom": 94}, {"atoms": "Ge2–F4", "group": "F", "length_ang": 1.849, "bond_order": 0.5, "charge": -0.6, "hydrogen_bonds_accepted": 1, "angle_from_the_leaving_atom": 99}, {"atoms": "Ge2–O7", "group": "O(O)", "length_ang": 1.937, "bond_order": 0.52, "charge": -0.46, "hydrogen_bonds_accepted": 1, "angle_from_the_leaving_atom": 168}, {"atoms": "Ge2–O9", "group": "OH₂", "length_ang": 2.165, "bond_order": 0.3, "charge": -0.68, "hydrogen_bonds_accepted": 0, "angle_from_the_leaving_atom": 87}]}, {"point": "saddle 3", "what": "Between the two ends of its descents, H5–O7 forms, Ge2–H5 breaks and O6–O7 breaks.", "unstable_mode_per_cm": "804i", "that_mode_mostly_changes": ["H5–O7"], "free_energy_at_25_C_kJ_per_mol": {"ωB97M-V": 109.7, "PBE0-D3(BJ)": 100.5, "r²SCAN-D4": 57.0, "LC-ωPBE-D3(BJ)": 135.6, "CCSD(T)": 125.3, "ωB97M-V in C-PCM": 103.4}, "energy_without_thermal_terms_by_ωB97M-V_kJ_per_mol": 49.2, "centre": "Ge2", "centre's_charge": 1.65, "centre's_neighbours": [{"atoms": "Ge2–H5", "group": "H, which leaves", "length_ang": 1.625, "bond_order": 0.56, "charge": -0.06}, {"atoms": "Ge2–F1", "group": "F", "length_ang": 1.8, "bond_order": 0.55, "charge": -0.61, "hydrogen_bonds_accepted": 0, "angle_from_the_leaving_atom": 104}, {"atoms": "Ge2–F3", "group": "F", "length_ang": 1.808, "bond_order": 0.55, "charge": -0.58, "hydrogen_bonds_accepted": 1, "angle_from_the_leaving_atom": 157}, {"atoms": "Ge2–F4", "group": "F", "length_ang": 1.82, "bond_order": 0.53, "charge": -0.63, "hydrogen_bonds_accepted": 0, "angle_from_the_leaving_atom": 96}, {"atoms": "Ge2–O7", "group": "O(O)", "length_ang": 1.893, "bond_order": 0.58, "charge": -0.51, "hydrogen_bonds_accepted": 0, "angle_from_the_leaving_atom": 56}, {"atoms": "Ge2–O8", "group": "OH₂", "length_ang": 2.092, "bond_order": 0.34, "charge": -0.69, "hydrogen_bonds_accepted": 0, "angle_from_the_leaving_atom": 89}], "other_changing_bonds": [{"atoms": "H5–O7", "length_ang": 1.681, "bond_order": 0.26}, {"atoms": "O6–O7", "length_ang": 1.724, "bond_order": 0.62}]}, {"point": "the products' complex", "molecules": "GeH₂O₂F₃⁻ + H₃O⁺ + 2 H₂O", "free_energy_at_25_C_kJ_per_mol": {"ωB97M-V": -375.2, "PBE0-D3(BJ)": -375.3, "r²SCAN-D4": -389.8, "LC-ωPBE-D3(BJ)": -376.9, "CCSD(T)": -368.8, "ωB97M-V in C-PCM": -375.2}, "energy_without_thermal_terms_by_ωB97M-V_kJ_per_mol": -448.0, "centre": "Ge2", "centre's_charge": 1.87, "centre's_neighbours": [{"atoms": "Ge2–H5", "group": "H(O), which leaves", "length_ang": 2.315, "bond_order": 0, "charge": 0.42}, {"atoms": "Ge2–F1", "group": "F", "length_ang": 1.834, "bond_order": 0.52, "charge": -0.63, "hydrogen_bonds_accepted": 0}, {"atoms": "Ge2–F3", "group": "F", "length_ang": 1.84, "bond_order": 0.49, "charge": -0.6, "hydrogen_bonds_accepted": 1}, {"atoms": "Ge2–F4", "group": "F", "length_ang": 1.776, "bond_order": 0.61, "charge": -0.58, "hydrogen_bonds_accepted": 0}, {"atoms": "Ge2–O7", "group": "OH", "length_ang": 1.796, "bond_order": 0.72, "charge": -0.84, "hydrogen_bonds_accepted": 1}, {"atoms": "Ge2–O8", "group": "OH", "length_ang": 1.805, "bond_order": 0.69, "charge": -0.82, "hydrogen_bonds_accepted": 1}]}], "barrier": {"at_25_C_kJ_per_mol": {"ωB97M-V": 109.7, "PBE0-D3(BJ)": 100.5, "r²SCAN-D4": 57.0, "LC-ωPBE-D3(BJ)": 135.6, "CCSD(T)": 125.3, "ωB97M-V in C-PCM": 103.4}, "range_over_the_methods_kJ_per_mol": 78.6, "that_range_as_percent_of_ωB97M-V's_barrier": 72, "by_ωB97M-V_it_runs": "from the separate reactants to saddle 3", "its_parts_by_ωB97M-V_kJ_per_mol": {"energy_in_a_vacuum": 51.5, "the_continuum": -2.3, "zero_point_energy": 5.0, "thermal_enthalpy": -2.8, "minus_T_times_entropy": 58.3}, "the_same_rise_by_the_structures'_B3LYP-D4_kJ_per_mol": 97.1}, "rates": [{"celsius": 25, "barrier_by_ωB97M-V_kJ_per_mol": 109.7, "log10_of_the_rate_per_second_with_1_mol_per_L_of_etchant": {"ωB97M-V": -6.4, "PBE0-D3(BJ)": -4.8, "r²SCAN-D4": 2.8, "LC-ωPBE-D3(BJ)": -11.0, "CCSD(T)": -9.2, "ωB97M-V in C-PCM": -5.3}, "log10_of_the_dilute_rate_constant_from_the_separate_reactants_by_ωB97M-V_L_per_mol_s": -6.4}, {"celsius": 80, "barrier_by_ωB97M-V_kJ_per_mol": 120.5, "log10_of_the_rate_per_second_with_1_mol_per_L_of_etchant": {"ωB97M-V": -5.0, "PBE0-D3(BJ)": -3.6, "r²SCAN-D4": 2.8, "LC-ωPBE-D3(BJ)": -8.8, "CCSD(T)": -7.3, "ωB97M-V in C-PCM": -4.0}}], "other_minima": [{"point": "intermediate 3", "what": "an adduct", "molecules": "GeH₂OF₃⁻ + H₂O₂ + H₃O⁺ + H₂O", "free_energy_at_25_C_kJ_per_mol": {"ωB97M-V": 14.1, "PBE0-D3(BJ)": 11.1, "r²SCAN-D4": 1.5, "LC-ωPBE-D3(BJ)": 14.9, "CCSD(T)": 31.1, "ωB97M-V in C-PCM": 15.9}, "energy_without_thermal_terms_by_ωB97M-V_kJ_per_mol": -50.7, "centre": "Ge2", "centre's_charge": 1.59, "centre's_neighbours": [{"atoms": "Ge2–H5", "group": "H, which leaves", "length_ang": 1.52, "bond_order": 0.88, "charge": -0.11}, {"atoms": "Ge2–F1", "group": "F", "length_ang": 1.802, "bond_order": 0.57, "charge": -0.57, "hydrogen_bonds_accepted": 1, "angle_from_the_leaving_atom": 120}, {"atoms": "Ge2–F3", "group": "F", "length_ang": 1.855, "bond_order": 0.5, "charge": -0.65, "hydrogen_bonds_accepted": 0, "angle_from_the_leaving_atom": 95}, {"atoms": "Ge2–F4", "group": "F", "length_ang": 1.891, "bond_order": 0.45, "charge": -0.62, "hydrogen_bonds_accepted": 1, "angle_from_the_leaving_atom": 92}, {"atoms": "Ge2–O9", "group": "OH", "length_ang": 1.816, "bond_order": 0.69, "charge": -0.81, "hydrogen_bonds_accepted": 1, "angle_from_the_leaving_atom": 127}]}], "net_reaction": {"about": "That bond's reaction with the neutral reagent, between separate molecules in the continuum with no explicit water, each at 1 mol/L but for water, which is pure. The path's own products may differ from these, as by taking up water. Against eight measured equilibria, ωB97M-V's net reactions are 28 kJ/mol (109%) too favourable for the four in which HF replaces a borate's OH, and 6 (47%) off on average for the rest.", "smiles": "OO + [F][GeH]([F])[F] >> O + [OH][Ge]([F])([F])[F]", "free_energy_at_25_C_kJ_per_mol": {"ωB97M-V": -348.7, "PBE0-D3(BJ)": -346.3, "r²SCAN-D4": -350.1, "LC-ωPBE-D3(BJ)": -351.0, "CCSD(T)": -361.9, "ωB97M-V in C-PCM": -350.4}, "energy_without_thermal_terms_by_ωB97M-V_kJ_per_mol": -365.2}, "other_saddles_or_held_points": {"about": "These are the structures' own B3LYP-D4 energies, with no thermal terms, above the reactants' complex. None is on the paths above.", "list": [{"between": ["an adduct", "an adduct"], "is_a_saddle": true, "energy_kJ_per_mol": -3.6, "changing_bonds_ang": ["Ge–O 3.32"]}, {"between": ["an adduct", "an adduct"], "is_a_saddle": true, "energy_kJ_per_mol": 4.2, "changing_bonds_ang": ["Ge–O 2.54", "Ge–O 3.12"]}, {"between": ["the reactants' complex", "an adduct"], "is_a_saddle": true, "energy_kJ_per_mol": 8.0, "changing_bonds_ang": ["Ge–O 3.31"]}, {"between": ["intermediate 1", "an adduct"], "is_a_saddle": true, "energy_kJ_per_mol": 10.9, "changing_bonds_ang": ["Ge–O 2.70"]}, {"between": ["the reactants' complex", "intermediate 3"], "is_a_saddle": true, "energy_kJ_per_mol": 24.0, "changing_bonds_ang": ["Ge–O 2.59"]}, {"between": ["the reactants' complex", "an adduct"], "is_a_saddle": true, "energy_kJ_per_mol": 24.0, "changing_bonds_ang": ["Ge–O 2.58"]}, {"between": ["intermediate 3", "intermediate 2"], "is_a_saddle": true, "energy_kJ_per_mol": 55.3, "changing_bonds_ang": ["Ge–O 2.31", "O–H 1.23", "O–H 1.21"]}, {"between": ["intermediate 2", "an adduct"], "is_a_saddle": true, "energy_kJ_per_mol": 65.7, "changing_bonds_ang": ["Ge–O 2.68", "O–H 1.04", "O–H 1.58", "O–H 1.50", "O–H 1.02"]}, {"between": ["the products' complex", "an adduct"], "is_a_saddle": true, "energy_kJ_per_mol": 72.4, "changing_bonds_ang": ["Ge–H 1.62", "Ge–O 2.13", "H–O 1.71", "O–O 1.72", "O–H 1.04", "O–H 1.52"]}, {"between": ["intermediate 3", "an adduct"], "is_a_saddle": true, "energy_kJ_per_mol": 81.9, "changing_bonds_ang": ["Ge–O 3.32", "O–H 1.03", "O–H 1.03", "O–H 1.52", "O–H 1.53"]}, {"between": ["the products' complex", "intermediate 3"], "is_a_saddle": true, "energy_kJ_per_mol": 86.7, "changing_bonds_ang": ["Ge–H 1.61", "Ge–O 2.50", "H–O 1.54", "O–O 1.72", "O–H 1.07", "O–H 1.03", "O–H 1.43", "O–H 1.56"]}]}, "starts_in_the_search": 7842, "series": ["Ge–H, with F or SiH₃ on the centre, in which what changes is the number of SiH₃ groups on the centre", "Ge–H, with F or GeH₃ on the centre, in which what changes is the number of GeH₃ groups on the centre", "GeF₃–H with each etchant"], "structures_ang": {"the separate cluster": ["F -1.230 -1.153 -0.098", "Ge -0.039 0.124 -0.067", "F 0.320 0.279 1.636", "F 1.392 -0.649 -0.704", "H -0.443 1.400 -0.766"], "the reactants' complex": ["F -3.203 -0.252 0.110", "Ge -2.090 0.878 -0.636", "F -3.182 2.055 -1.336", "F -1.580 -0.023 -2.062", "H -0.956 1.399 0.241", "O 0.931 0.859 2.362", "O 0.755 1.791 1.276", "O 2.292 0.736 -0.647", "O -0.255 -1.395 1.498", "O 0.688 -1.475 -1.107", "H 0.425 0.053 2.058", "H 1.386 1.446 0.579", "H 3.168 0.449 -0.347", "H 1.803 -0.096 -0.849", "H 0.015 -1.492 0.555", "H -1.223 -1.434 1.496", "H -0.019 -1.200 -1.716", "H 1.046 -2.299 -1.474"], "saddle 1": ["F 1.061 1.038 -2.736", "Ge 1.803 0.697 -1.186", "F 1.300 -0.881 -0.583", "F 1.545 2.001 -0.047", "H 3.301 0.594 -1.412", "O 0.895 -1.586 2.121", "O 1.231 -0.290 2.657", "O -0.741 0.803 -0.718", "O -0.974 1.060 1.994", "O -1.823 -1.456 -1.779", "H 1.085 -1.477 1.167", "H 0.396 0.234 2.480", "H -1.176 -0.001 -1.104", "H -1.137 1.557 -1.181", "H -1.790 0.630 2.290", "H -0.968 0.959 1.009", "H -2.717 -1.662 -1.463", "H -1.288 -2.219 -1.509"], "intermediate 1": ["F -1.926 -1.026 1.056", "Ge -1.325 -1.262 -0.627", "F -2.989 -1.123 -1.325", "F -1.383 -3.071 -0.427", "H -0.455 -1.198 -1.876", "O 1.722 -1.159 -0.302", "O 0.539 -1.243 0.497", "O 0.843 0.688 2.179", "O -1.215 0.854 -0.603", "O 1.354 1.408 -1.128", "H 1.672 -0.242 -0.688", "H 0.111 1.320 2.092", "H 0.632 -0.499 1.194", "H 0.820 0.405 3.107", "H -1.478 1.255 0.243", "H -0.286 1.165 -0.788", "H 1.807 2.056 -0.563", "H 1.556 1.671 -2.041"], "saddle 2": ["F -2.244 1.573 0.685", "Ge -0.744 0.726 1.384", "F -1.722 -0.210 2.589", "F 0.756 -0.335 1.610", "H -0.265 1.899 2.234", "O -2.391 -0.600 -0.663", "O -1.126 -0.679 0.023", "O 2.618 -0.839 -0.302", "O 0.354 1.641 -0.242", "O 0.461 -1.146 -1.736", "H -2.669 0.322 -0.454", "H 1.366 -1.106 -1.285", "H 2.082 -0.655 0.501", "H 3.123 -1.642 -0.098", "H 0.315 2.612 -0.198", "H 0.090 1.406 -1.149", "H 0.338 -2.058 -2.048", "H -0.342 -0.910 -0.849"], "intermediate 2": ["F 0.798 -1.641 0.038", "Ge -0.869 -1.048 -0.470", "F -2.554 -0.245 -0.609", "F -0.198 0.000 -1.838", "H -1.259 -2.281 -1.282", "O -1.295 1.513 0.771", "O -0.503 0.305 0.866", "O 2.240 1.095 -1.578", "O -1.668 -2.074 1.261", "O 1.831 1.171 0.903", "H -2.107 1.177 0.327", "H 1.360 0.720 -1.820", "H 2.285 1.962 -2.012", "H 2.079 1.217 -0.113", "H -1.337 -1.722 2.106", "H -1.466 -3.026 1.269", "H 1.827 2.079 1.255", "H 0.835 0.799 0.925"], "saddle 3": ["F -1.533 -2.210 1.899", "Ge -0.226 -1.170 1.228", "F -0.566 -1.477 -0.521", "F 0.987 -2.527 1.237", "H 0.370 -0.397 2.527", "O 1.552 1.079 -0.302", "O 0.983 0.283 1.118", "O -1.741 0.267 1.095", "O -0.884 2.113 -0.677", "O 1.704 -0.910 -1.963", "H 0.914 -1.372 -1.619", "H 0.692 1.527 -0.551", "H -2.611 -0.083 0.835", "H -1.512 0.984 0.440", "H -0.984 3.045 -0.418", "H -1.269 2.051 -1.567", "H 1.680 0.311 -0.961", "H 2.446 -1.514 -1.798"], "the products' complex": ["F -2.387 -1.003 1.840", "Ge -1.105 0.233 1.404", "F 0.178 1.500 1.040", "F -1.442 1.085 2.926", "H -2.835 0.277 -0.133", "O 1.430 -0.983 -0.907", "O -1.969 0.717 -0.094", "O 0.186 -1.029 1.394", "O -0.583 -0.265 -2.294", "O 2.431 1.329 -0.461", "H 3.242 1.347 0.071", "H 0.637 -0.751 -1.533", "H -0.185 -1.896 1.630", "H 0.997 -1.123 -0.001", "H -1.151 0.113 -1.578", "H -1.094 -0.998 -2.671", "H 1.949 -0.103 -0.792", "H 1.701 1.550 0.159"], "intermediate 3": ["F 1.314 1.576 0.988", "Ge 1.596 1.261 -0.763", "F 1.408 3.079 -1.079", "F 1.604 -0.579 -0.326", "H 3.016 1.187 -1.301", "O -0.870 -2.716 0.062", "O 0.349 -2.583 0.809", "O -1.742 -0.252 -0.275", "O 0.057 0.931 -1.670", "O -1.170 0.852 1.947", "H 0.786 -1.791 0.394", "H -1.463 -1.217 -0.211", "H -1.573 0.163 0.659", "H -0.611 -3.227 -0.729", "H -1.060 0.207 -0.891", "H -0.287 1.753 -2.059", "H -0.250 1.135 1.760", "H -1.103 0.222 2.683"]}, "run_times": ["search by a learned potential (OrbMol-v2) plus a model of solvation, 2 runs (13 to 18 atoms): 121 to 975 s each on 16 vCPUs (AMD EPYC).", "convergence of saddles, with the descents to their ends, by B3LYP-D4 in C-PCM water, in PySCF, 12 runs (18 atoms): 220 to 985 s each on 8 vCPUs (AMD EPYC, Intel Xeon).", "relaxation of the lowest candidates by B3LYP-D4 in C-PCM water, in PySCF, 7 runs (18 atoms): 197 to 399 s each on 8 vCPUs (AMD EPYC, Intel Xeon).", "vibrations by B3LYP-D4 in C-PCM water, in PySCF, 8 runs (18 atoms): 204 to 343 s each on 16 vCPUs (AMD EPYC, Intel Xeon).", "def2-TZVPD single points in PySCF, in four functionals in SMD water, and in ωB97M-V also in C-PCM and a vacuum, 17 runs (3 to 18 atoms): 18 to 598 s each on 4 vCPUs (AMD EPYC, Intel Xeon).", "search by a learned potential (OrbMol-v2) plus a model of solvation, 4 runs (3 to 6 atoms): 10 to 92 s each on 4 vCPUs (AMD EPYC).", "relaxation of the lowest candidates by B3LYP-D4 in C-PCM water, in PySCF, 5 runs (3 to 13 atoms): 14 to 130 s each on 4 vCPUs (AMD EPYC, Intel Xeon).", "vibrations by B3LYP-D4 in C-PCM water, in PySCF, 5 runs (3 to 13 atoms): 7 to 184 s each on 4 vCPUs (AMD EPYC, Intel Xeon)."]}